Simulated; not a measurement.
{"formula": "Ca6Sn2ON", "space_group": "Fm-3m", "property": "orbital make-up of the electronic states", "method": {"name": "r²SCAN, with Löwdin's projections of the states", "program": "our DFT code", "known_error": "In our tests on 61 crystals, our DFT code and VASP agreed within 0.05 eV on a centre and 1 point on a share nine times in ten, but another choice of orbitals often changes a share by 10 to 60% of itself, and typically moves a centre by 0.1 eV, or by 0.3 for an early metal's d and 0.7 for a metal's p."}, "notes": ["Our DFT code projects the states on free atoms' orbitals, made orthogonal by Löwdin's method, and our own script averages over energy, so counts and shares are approximate.", "A shell's centre is the mean energy of the middle 80% of its filled states, over all its element's atoms, and its marks are the means around their 10% and 90% points. Its count includes its share of the bonds, so a formally empty shell has one too.", "What a shell has below the lowest energy that is counted, as in the 2s bands of N, O and F, is left out, so its count can be short.", "Energies are from the Fermi level, and states are counted down to −12 eV, or −17 for Sn 5s. A shell may have gaps between its marks, so its centre is a mean and needn't be a level. Weight in a distant band can pull a mark far out, and the centre too.", "Densities of states are of both spins, and are converged to about 5%, except beside narrow peaks and in dips. Those at the Fermi level are averaged over about 0.1 eV, so beside a steep edge they take in its tail.", "The rest of the states lies in shells that aren't named, such as most elements' outer s, or in no orbital, as between the atoms. Most metals' empty p shells aren't projected on, so their neighbours' counts and shares take in part of that weight.", "The empty d shell of Ca is projected on for the shares, and not for the counts.", "The d shell of Ca is wide enough to take in part of the neighbours' states, so its weight at the Fermi level can be too high.", "These states are calculated without spin–orbit coupling, which would split Sn 5p."], "structure": {"cell": {"a": 9.696}, "sites": [["Ca", "24e", 0.2522, 0, 0], ["Sn", "8c", 0.25, 0.25, 0.25], ["O", "4a", 0, 0, 0], ["N", "4b", 0.5, 0.5, 0.5]], "relaxed_in": "r²SCAN", "starting_structure": "a calculated one from the Materials Project"}, "values": {"filled_shells": {"Sn 5s": {"electrons_per_atom": 1.7, "centre_eV": -6.45, "lower_mark_eV": -6.8, "upper_mark_eV": -5.3}, "Sn 5p": {"electrons_per_atom": 4.3, "centre_eV": -0.88, "lower_mark_eV": -2.0, "upper_mark_eV": -0.1}, "O 2p": {"electrons_per_atom": 5.4, "centre_eV": -3.75, "lower_mark_eV": -3.9, "upper_mark_eV": -2.9}, "N 2p": {"electrons_per_atom": 4.9, "centre_eV": -1.54, "lower_mark_eV": -2.1, "upper_mark_eV": -0.8}}, "states_at_the_fermi_level_per_eV_per_atom": 0.47, "mean_states_per_eV_per_atom_in_ranges_from_the_fermi_level": {"−1.5 to 0 eV": 0.68, "−0.3 to 0 eV": 0.78, "0 to 0.3 eV": 0.25, "0 to 1.5 eV": 0.072}, "shares_at_the_fermi_level_percent": {"Sn 5p": 58, "Ca 3d": 36, "N 2p": 2, "O 2p": 1, "the rest": 3}, "states_at_the_fermi_level_per_eV_per_atom_of_its_element": {"Ca 3d": 0.29, "Sn 5s": 0.006, "Sn 5p": 1.37, "O 2p": 0.032, "N 2p": 0.09}}, "ground_state": {"method": "r²SCAN", "program": "our DFT code", "energy_above_hull_meV_per_atom": 0, "magnetic_order": "none"}, "notes_on_the_results": {"notes": ["Within 1.5 eV of the Fermi level the density of states, per eV and atom and averaged over about 0.1 eV, is highest (1.15) at −1.00 eV. It stays above half of that from −1.18 to −0.03 eV. Unaveraged, it is under 0.002, as in a gap or a very light band, from about +0.83 to +1.18 eV."]}, "run_times": {"this_property": ["Our DFT code, r²SCAN single point with density of states, 2 runs (10 atoms, 7×7×7 k-mesh, 12×12×12 k-mesh for the density of states): 26 to 34 s each on 4 vCPUs (AMD EPYC).", "Of these, the runs added for the analysis of the shells (methods run: r²SCAN) used 2.3 vCPU-minutes.", "Of these, the runs added for the analysis of the Fermi level (methods run: r²SCAN) used 1.7 vCPU-minutes.", "A calculation may also rest on runs that weren't added for it."]}}